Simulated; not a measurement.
{"formula": "Nb2CuAl3", "space_group": "P6_3/mmc", "property": "relaxed structure and formation energy", "method": {"name": "r²SCAN", "program": "dft", "known_error": "On alloys and other crystals with few anions or none in our tests, it missed measured formation enthalpies by 0.05 eV per atom and volumes by 1.5% on average. Its competing phases and elements may have used any of our builds. Put on one zero, their energies agreed within 0.13 meV per atom in nine of ten, but about one magnetic run in fifty ended in another state."}, "notes": ["A learned potential took the relaxation's first steps, and DFT finished it. No distortion of lower symmetry was looked for, except any that an order of spins or orbitals brings, so the crystal may be unstable against one.", "The hull is built from a list of measured and predicted phases of these elements, in the same method. Most of those were relaxed by a learned potential and then loosely by DFT, which in a few left the potential's cell as it was.", "In our tests the cohesive energies of 22 transition metals missed by 0.4 eV per atom on average, and a compound carries its elements' errors in proportion.", "The states at the Fermi level are averaged over about 0.1 eV.", "The formation energy is relative to bcc Nb, fcc Cu and fcc Al.", "Our list of phases has no other structure of this formula, so none was compared."], "structure": {"cell": {"a": 5.124, "c": 7.961}, "sites": [["Nb", "4f", "1/3", "2/3", 0.069], ["Cu", "2a", 0, 0, 0], ["Al", "6h", 0.8309, 0.6618, 0.25]], "relaxed_in": "r²SCAN", "before_relaxation": {"source": "a calculated one from the Open Quantum Materials Database", "space_group": "P6_3/mmc", "cell": {"a": 5.143, "c": 7.983}, "sites": [["Nb", "4f", "1/3", "2/3", 0.0691], ["Cu", "2a", 0, 0, 0], ["Al", "6h", 0.8306, 0.6612, 0.25]]}}, "values": {"formation_energy_eV_per_atom": -0.482, "energy_above_hull_meV_per_atom": 0, "cohesive_energy_eV_per_atom": 5.07, "band_gap_eV": 0.0, "states_at_fermi_level_per_eV_per_atom": 0.22, "unenhanced_sommerfeld_coefficient_mJ_per_K2_per_mol_of_atoms": 0.53, "density_g_per_cm3": 6.06, "volume_Å3_per_atom": 15.09, "magnetic_order": "none", "dimensions_of_bonding": 3, "is_polar": false, "nearest_neighbours_Å": {"Cu–Al": 2.49, "Nb–Nb": 2.88}, "neighbours": {"Nb": "4 Nb (1 at 2.88 and 3 at 3.16 Å), 9 Al (3 at 2.93 and 6 at 2.94 Å) and 3 Cu at 3.01 Å", "Cu": "6 Al at 2.49 Å and 6 Nb at 3.01 Å [icosahedron]", "Al": "2 Cu at 2.49 Å, 4 Al (2 at 2.53 and 2 at 2.60 Å) and 6 Nb (2 at 2.93 and 4 at 2.94 Å) [icosahedron]"}, "shortest_distances_of_other_pairs_Å": {"Cu–Cu": 3.98}, "lowest_mixture_of_other_formulas": [{"formula": "NbCuAl", "space_group": "Cmcm", "share_of_atoms": 0.5, "formation_energy_eV_per_atom": -0.367, "structure_is_from": "our own calculations"}, {"formula": "NbAl3", "space_group": "I4/mmm", "share_of_atoms": 0.4, "formation_energy_eV_per_atom": -0.481, "structure_is_from": "the Materials Project"}, {"formula": "Nb2Al", "space_group": "P4_2/mnm", "share_of_atoms": 0.1, "formation_energy_eV_per_atom": -0.349, "structure_is_from": "the Materials Project"}], "energy_above_that_mixture_meV_per_atom": -71}, "notes_on_the_results": {"notes": ["The relaxed crystal is itself among the listed phases, one from OQMD.", "No lower state came from starting with parallel spins.", "It has no gap, as the valence and conduction bands overlap, by at least 0.33 eV."]}, "run_times": {"relaxation_and_ground_state": ["The learned potential PET-MAD, first guess at the structure, which DFT may not use (12 atoms): 16 s on 4 vCPUs (AMD EPYC).", "r²SCAN single point, 5 runs (12 atoms): from 8 s (75 k-points, spin-polarised) to 24 s (700 k-points) on 4 vCPUs (Intel Xeon), summing to 71 s.", "r²SCAN relaxation (12 atoms, 320 k-points, 6 steps): 4 s on 16 vCPUs (AMD EPYC).", "r²SCAN single point with band energies, 2 runs (12 atoms, 320 k-points): 12 s (bands at 129 k-points) and 17 s (bands at 329 k-points) on 16 vCPUs (Intel Xeon).", "r²SCAN single point with band energies, 2 runs (12 atoms, 320 k-points): 19 s (bands at 28 k-points) and 22 s (bands at 66 k-points) on 4 vCPUs (Intel Xeon).", "Together these used 17 vCPU-minutes."]}}